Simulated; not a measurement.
{"formula": "K5AgI6", "space_group": "C2/m", "property": "relaxed structure and formation energy", "method": {"name": "r²SCAN+rVV10", "program": "our DFT code"}, "notes": ["The values with spin–orbit coupling rest on a further run, with no atom moved. All the others leave it out. In our tests on six compounds, our DFT code and VASP differed by 0.01 eV per atom on average in the coupling's effect on the formation energy.", "The hull is built from a list of measured and predicted phases of these elements, in the same method. Most of those were relaxed by a learned potential and then loosely by DFT, which in a few left the potential's cell as it was.", "In our tests the cohesive energies of 22 transition metals missed by 0.4 eV per atom on average, and a compound carries its elements' errors in proportion.", "A label such as K1 counts that element's sites, in the structure's order.", "The formation energy is relative to bcc K, fcc Ag and solid I₂.", "Our list of phases has no other structure of this formula, so none was compared.", "r²SCAN+rVV10 puts Cu's and Ag's filled d levels too high, so such a compound's gap is typically 1 to 2 eV too narrow, and can close.", "With spin–orbit coupling a gap in r²SCAN+rVV10 is usually too narrow, so it needn't be nearer the real one than the gap without."], "values": {"formation_energy_eV_per_atom": -1.422, "energy_above_hull_meV_per_atom": 35, "cohesive_energy_eV_per_atom": 2.8, "band_gap_eV": 3.37, "gap_is_direct": false, "least_direct_gap_eV": 3.45, "density_g_per_cm3": 3.69, "volume_Å3_per_atom": 39.93, "magnetic_order": "none", "formation_energy_with_spin_orbit_eV_per_atom": -1.407, "band_gap_with_spin_orbit_eV": 3.26, "least_direct_gap_with_spin_orbit_eV": 3.36, "dimensions_of_bonding": 3, "is_polar": false, "nearest_neighbours_Å": {"Ag–I": 3.15, "K–I": 3.42}, "neighbours": {"K1": "6 I (4 at 3.42 and 2 at 3.69 Å) [KI₆ octahedron, angles 82 to 98°]", "K2": "6 I (2 at 3.42, 2 at 3.47 and 2 at 3.58 Å) [KI₆ octahedron, angles 80 to 95°]", "K3": "6 I (4 at 3.44 and 2 at 3.45 Å) [KI₆ octahedron, angles 81 to 95°]", "Ag": "6 I (2 at 3.15 and 4 at 3.18 Å) [AgI₆ octahedron]", "I1": "1 Ag at 3.15 Å and 5 K (2 at 3.44, 2 at 3.47 and 1 at 3.69 Å)", "I2": "1 Ag at 3.18 Å and 5 K at 3.42 to 3.58 Å"}, "lowest_mixture_of_other_formulas": [{"formula": "KI", "space_group": "Fm-3m", "share_of_atoms": 0.5, "formation_energy_eV_per_atom": -1.693, "structure_is_from": "the Materials Project"}, {"formula": "K2AgI3", "space_group": "Pnma", "share_of_atoms": 0.5, "formation_energy_eV_per_atom": -1.221, "structure_is_from": "the Materials Project"}], "energy_above_that_mixture_meV_per_atom": 35}, "structure": {"cell": {"a": 8.382, "b": 14.523, "c": 8.356, "beta": 109.58}, "sites": [["K", "2a", 0, 0, 0], ["K", "4g", 0, 0.3263, 0], ["K", "4h", 0, 0.1648, 0.5], ["Ag", "2d", 0, 0.5, 0.5], ["I", "4i", 0.2746, 0, 0.7347], ["I", "8j", 0.2678, 0.1548, 0.2662]], "relaxed_in": "r²SCAN+rVV10", "before_relaxation": {"source": "a calculated one from the Alexandria database", "space_group": "C2/m", "cell": {"a": 8.576, "b": 15.058, "c": 8.566, "beta": 108.42}, "sites": [["K", "2a", 0, 0, 0], ["K", "4g", 0, 0.3333, 0], ["K", "4h", 0, 0.1721, 0.5], ["Ag", "2d", 0, 0.5, 0.5], ["I", "4i", 0.292, 0, 0.7032], ["I", "8j", 0.2472, 0.1623, 0.247]]}}, "notes_on_the_results": {"notes": ["DFT reaches this structure both by itself and after a learned potential has taken the relaxation's first steps. No distortion of lower symmetry was looked for, except any that an order of spins or orbitals brings, so the crystal may be unstable against one.", "No moments survive from a start with parallel spins.", "The band gap is indirect, from the zone-boundary point k = (0, 0, 0.5) to Γ. The least direct gap lies at Γ. Here k is in the reciprocal axes of the conventional cell."], "on_the_method": {"known_error": "On compounds with a large volume per atom in our tests, it missed measured formation enthalpies by 0.06 eV per atom and volumes by 1.7% on average. Its competing phases and elements may have used any of our builds. Put on one zero, their energies agreed within 0.13 meV per atom in nine of ten, but about one magnetic run in fifty ended in another state."}}, "run_times": {"relaxation_and_ground_state": ["The learned potential PET-MAD, first guess at the structure, which DFT may not use (12 atoms): 24 s on 4 vCPUs (Intel Xeon).", "Our DFT code, r²SCAN+rVV10 single point, 2 runs (12 atoms): 19 s (18 k-points) and 29 s (3×3×3 k-mesh, spin-polarised) on 4 vCPUs (Intel Xeon).", "Our DFT code, r²SCAN+rVV10 single point (12 atoms, 3×3×3 k-mesh, spin-polarised): 5 s on 16 vCPUs (AMD EPYC).", "Our DFT code, r²SCAN+rVV10 relaxation, 3 runs (12 atoms): from 9 s (18 k-points, 5 steps) to 20 s (3×3×3 k-mesh, 6 steps) on 16 vCPUs, summing to 44 s.", "Our DFT code, r²SCAN+rVV10 single point with band energies, 2 runs (12 atoms, 3×3×3 k-mesh): 8 s (bands at 37 k-points) and 15 s (bands at 75 k-points) on 16 vCPUs.", "Our DFT code, r²SCAN+rVV10+SOC single point with band energies, 2 runs (12 atoms, 18 k-points): 15 s (with a search for the band edges over many further k-points) and 26 s (bands at 11 k-points) on 16 vCPUs (Intel Xeon).", "Together these used 35 vCPU-minutes."]}}